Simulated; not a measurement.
{"formula": "BN", "crystal": "cubic BN", "space_group": "F-43m", "property": "how much a point defect lowers the lattice thermal conductivity", "of": {"defect": "Ti on B's site", "site": "4a (0, 0, 0)", "charge": 1, "unpaired_electrons": 0, "guest's_distance_from_that_site_in_r²SCAN_Å": 0.0, "masses_amu": {"Ti": 47.9, "B": 10.8}, "1e20_per_cm3_as_percent_of_the_atoms": 0.059}, "series": ["Defects on B's site in cubic BN, at a charge of +1, as scatterers of heat", "Ti on B's site in cubic BN, at each charge, as a scatterer of heat", "Ti on B's site in different crystals, at a charge of +1, as a scatterer of heat"], "method": {"programs": "VASP 6.6.1 for the forces, phono3py 4.13 for three-phonon scattering and the Boltzmann equation, FourPhonon 1.3 for four-phonon scattering, and our own scripts for the sum over the three lowest branches, isotope scattering (by Tamura's formula), relaxations, force constants and T-matrix", "steps": ["The defect's spin and starting structure were taken from a separate search of ours in VASP, among several structures. By that search's energies in r²SCAN, set against HSE06's band edges, this is its stable charge for Fermi levels from 0 to 3.65 eV above the valence-band top, in a gap of 5.79 eV.", "It was relaxed in r²SCAN in supercells of 64 and 216 sites, and from r²SCAN's structure in HSE06 and in PBEsol in 64, each at that method's own lattice constants, in a uniform background charge. Since one k-point can distort a defect in the small supercell, r²SCAN relaxed it there with 4 symmetric ones, and the force that one alone then leaves was taken out of the other two methods' relaxations. Its distances and stretching constants are given for the large supercell in r²SCAN, and for the small one in the other two.", "In each of those, force constants were calculated for the guest and its first neighbours, and for any far-moved or spin-bearing atoms and their neighbours, by moves of ±0.02 Å, with symmetry used for equivalent atoms. In r²SCAN's small supercell that was done for the nearest 17 atoms, out to about the second neighbours, and every method takes the outer ones' part from there. HSE06 and PBEsol take the change from the small supercell to the large one from r²SCAN. Further out, to about 7 Å, the change in the force constants comes from the defect's strain and the pure crystal's third-order constants.", "Each phonon's rate of scattering is the T-matrix's, which holds to all orders for one defect in an endless crystal (after Mingo and others, 2010). It's averaged over the defect's orientations, multiplied by the concentration, and added to the phonon's other rates. A rate that is given for a frequency is a weighted mean over the phonons within about 12% of it, each scaled to it as the fourth power (or within about 20% and as the square, for the pure crystal's). So near a sharp resonance it can be far from the rate at that very frequency. Mass and bonds interfere, so their separate parts don't add up to the whole. A resonance here is a frequency at which one scattering channel's phase shift rises through an odd multiple of π/2, where that channel scatters as strongly as it can. It may be sharp or very broad, and is counted only if the shift goes on by at least 0.1π before it falls back. The shifts are found with the crystal's spectrum smoothed over about 0.2% of its highest frequency, so a resonance that needs a sharper feature of that spectrum, such as a flat band's edge, isn't counted. In 200 tests on coarser grids of frequencies and wavevectors, 96% gave the same result within 3%. In the others the lowest resonance moved by up to 60%, or was found on only one grid.", "The pure crystal was relaxed in each method, at 0 K and with no thermal expansion. HSE06's was relaxed in r²SCAN with the hybrid's change in the forces and stress added, as found in a supercell of 64 atoms.", "Its harmonic force constants come from moving each atom by ±0.02 Å, in r²SCAN in a supercell of 216 atoms. HSE06's and PBEsol's are those, plus the method's own difference from r²SCAN in 64 atoms. Each supercell has one k-point, away from Γ, and a cutoff of 420 eV. The dipoles' long-range part has VASP's Born charges in PBEsol, and the electronic permittivity in r²SCAN from our DFT code. It's multiplied by 0.97 in HSE06 and 0.83 in PBEsol, as fitted to their distant force constants.", "Its third- and fourth-order constants were fitted to the forces in small, randomly shaken supercells, in r²SCAN and in PBEsol. HSE06 has no fit of its own. It takes r²SCAN's, with the third order multiplied by 1.06, the ratio of the two methods' cubic forces in one shaken supercell.", "The conductivity is the lattice's alone, with three-phonon, four-phonon and natural isotope scattering, and is a mean over directions unless one is named. Relaxation times were summed over a mesh of 29,791 wavevectors, except in the three lowest branches, which our own script summed over 6,000 distinct ones that crowd towards Γ. There the three- and four-phonon rates are interpolated, with the three-phonon ones near Γ calculated on meshes two and four times as fine. For longer waves than were calculated, both are taken to fall as the square of the frequency. What the full solution of the Boltzmann equation adds to the relaxation times' result was taken from a mesh of 9,261 wavevectors, and the tunnelling between branches was added."], "known_error": "This method missed our pass mark against measurements at 300 K. For 11 impurities that give few free carriers, r²SCAN's added thermal resistivity is typically off by a factor of 1.6, either way, where the mark was 1.5. The worst three are off by 2.5 to 3, and the conductivity itself typically by 22%. Of 21 pairs of their samples that differ clearly, 15 are in the right order. A twelfth impurity gave no result. It's much worse for dopants that give free carriers. For five in Si, 3C-SiC and GaN, the measured added resistivity is typically four times r²SCAN's, and can be far more, probably because the carriers' own scattering is left out. So these values aren't those of a crystal with that many free carriers. The change in the force constants is cut off beyond the nearest atoms, in every method alike. Against r²SCAN's own forces for a frozen sound wave, on ten dopants, that put the bonds' part of the scattering off by about 10% in the middle of the acoustic band, and by a typical factor of 1.5 (2.7 at worst) at the lowest frequencies tested, either way. Against published calculations of 12 defects, r²SCAN's added resistivity is within 40% for nine. For three shallow dopants it's about two to four times smaller than theirs, which we haven't explained."}, "results": {"r²SCAN": {"mean_conductivity_at_300_K_without_free_carriers_W_per_m_K": {"pure": 788, "1e17 per cm³": 784, "1e18 per cm³": 754, "1e19 per cm³": 610, "1e20 per cm³": 304, "1e21 per cm³": 91.8}, "defects_per_cm3_that_lower_it_by": {"a tenth": 2.9e+18, "half": 5.2e+19}, "with_1e20_defects_per_cm3": {"fall_at_300_K_percent": 61, "added_thermal_resistivity_at_300_K_m_K_per_kW": 2.0, "conductivity_at_300_K_with_part_of_the_scattering_W_per_m_K": {"the change of mass alone": 374, "the change of the bonds alone": 329}, "other_conductivities_W_per_m_K": {"at 200 K": {"pure": 1530, "with_defects": 429}, "at 400 K": {"pure": 588, "with_defects": 276}, "at 600 K": {"pure": 414, "with_defects": 240}, "with boundaries that limit free paths to 20 nm, at 300 K": {"pure": 67.5, "with_defects": 54.9}, "with boundaries that limit free paths to 100 nm, at 300 K": {"pure": 216, "with_defects": 128}, "with boundaries that limit free paths to 1000 nm, at 300 K": {"pure": 535, "with_defects": 209}}, "below_which_half_of_the_heat_is_carried_by_relaxation_times_at_300_K": {"frequency_THz": {"pure": 11}, "free_path_nm": {"pure": 270}}, "mean_scattering_rates_of_phonons_at_300_K_per_ns": {"3 THz": {"by_the_defects": 1.1, "by_their_mass_alone": 0.22, "by_their_bonds_alone": 0.61, "in_the_pure_crystal": 5.4}, "4 THz": {"by_the_defects": 5.3, "by_their_mass_alone": 0.82, "by_their_bonds_alone": 2.1, "in_the_pure_crystal": 9.0}, "6 THz": {"by_the_defects": 270, "by_their_mass_alone": 6.7, "by_their_bonds_alone": 16, "in_the_pure_crystal": 19}, "8 THz": {"by_the_defects": 250, "by_their_mass_alone": 51, "by_their_bonds_alone": 99, "in_the_pure_crystal": 27}, "12 THz": {"by_the_defects": 110, "by_their_mass_alone": 200, "by_their_bonds_alone": 250, "in_the_pure_crystal": 39}, "16 THz": {"by_the_defects": 120, "by_their_mass_alone": 73, "by_their_bonds_alone": 130, "in_the_pure_crystal": 69}}}, "lowest_resonance": {"frequency_THz": 6.7}, "the_guest's_neighbours": [{"to": "4 N", "distance_Å": 1.81, "stretching_constant_eV_per_Å2": 26.7}], "B's_neighbours_in_the_pure_crystal": [{"to": "4 N", "distance_Å": 1.56, "stretching_constant_eV_per_Å2": 9.3}], "principal_stiffnesses_against_moving_that_atom_alone_eV_per_Å2": {"Ti": [40.2, 40.2, 40.2], "B in the pure crystal": [33.1, 33.1, 33.1]}}, "HSE06": {"mean_conductivity_at_300_K_without_free_carriers_W_per_m_K": {"pure": 879, "1e17 per cm³": 874, "1e18 per cm³": 837, "1e19 per cm³": 669, "1e20 per cm³": 329, "1e21 per cm³": 100}, "defects_per_cm3_that_lower_it_by": {"a tenth": 2.6e+18, "half": 4.9e+19}, "with_1e20_defects_per_cm3": {"fall_at_300_K_percent": 63, "added_thermal_resistivity_at_300_K_m_K_per_kW": 1.9, "conductivity_at_300_K_with_part_of_the_scattering_W_per_m_K": {"the change of mass alone": 407, "the change of the bonds alone": 358}, "other_conductivities_W_per_m_K": {"at 200 K": {"pure": 1720, "with_defects": 468}, "at 400 K": {"pure": 651, "with_defects": 299}, "at 600 K": {"pure": 460, "with_defects": 262}, "with boundaries that limit free paths to 20 nm, at 300 K": {"pure": 69.4, "with_defects": 56.7}, "with boundaries that limit free paths to 100 nm, at 300 K": {"pure": 226, "with_defects": 134}, "with boundaries that limit free paths to 1000 nm, at 300 K": {"pure": 579, "with_defects": 221}}, "below_which_half_of_the_heat_is_carried_by_relaxation_times_at_300_K": {"frequency_THz": {"pure": 11}, "free_path_nm": {"pure": 310}}, "mean_scattering_rates_of_phonons_at_300_K_per_ns": {"3 THz": {"by_the_defects": 1.1, "by_their_mass_alone": 0.21, "by_their_bonds_alone": 0.59, "in_the_pure_crystal": 4.7}, "4 THz": {"by_the_defects": 5.2, "by_their_mass_alone": 0.78, "by_their_bonds_alone": 2.1, "in_the_pure_crystal": 8.4}, "6 THz": {"by_the_defects": 290, "by_their_mass_alone": 6.2, "by_their_bonds_alone": 15, "in_the_pure_crystal": 16}, "8 THz": {"by_the_defects": 230, "by_their_mass_alone": 45, "by_their_bonds_alone": 100, "in_the_pure_crystal": 23}, "12 THz": {"by_the_defects": 100, "by_their_mass_alone": 220, "by_their_bonds_alone": 240, "in_the_pure_crystal": 35}, "16 THz": {"by_the_defects": 120, "by_their_mass_alone": 75, "by_their_bonds_alone": 130, "in_the_pure_crystal": 65}}}, "lowest_resonance": {"frequency_THz": 6.7}, "the_guest's_neighbours": [{"to": "4 N", "distance_Å": 1.8, "stretching_constant_eV_per_Å2": 27.6}], "B's_neighbours_in_the_pure_crystal": [{"to": "4 N", "distance_Å": 1.56, "stretching_constant_eV_per_Å2": 10.5}], "principal_stiffnesses_against_moving_that_atom_alone_eV_per_Å2": {"Ti": [40.5, 40.5, 40.5], "B in the pure crystal": [34.8, 34.8, 34.8]}}, "PBEsol": {"mean_conductivity_at_300_K_without_free_carriers_W_per_m_K": {"pure": 844, "1e17 per cm³": 839, "1e18 per cm³": 805, "1e19 per cm³": 645, "1e20 per cm³": 317, "1e21 per cm³": 96.3}, "defects_per_cm3_that_lower_it_by": {"a tenth": 2.7e+18, "half": 4.9e+19}, "with_1e20_defects_per_cm3": {"fall_at_300_K_percent": 62, "added_thermal_resistivity_at_300_K_m_K_per_kW": 2.0, "conductivity_at_300_K_with_part_of_the_scattering_W_per_m_K": {"the change of mass alone": 392, "the change of the bonds alone": 343}, "other_conductivities_W_per_m_K": {"at 200 K": {"pure": 1640, "with_defects": 447}, "at 400 K": {"pure": 626, "with_defects": 288}, "at 600 K": {"pure": 436, "with_defects": 249}, "with boundaries that limit free paths to 20 nm, at 300 K": {"pure": 69.5, "with_defects": 56.6}, "with boundaries that limit free paths to 100 nm, at 300 K": {"pure": 225, "with_defects": 133}, "with boundaries that limit free paths to 1000 nm, at 300 K": {"pure": 566, "with_defects": 217}}, "below_which_half_of_the_heat_is_carried_by_relaxation_times_at_300_K": {"frequency_THz": {"pure": 11}, "free_path_nm": {"pure": 290}}, "mean_scattering_rates_of_phonons_at_300_K_per_ns": {"3 THz": {"by_the_defects": 1.2, "by_their_mass_alone": 0.24, "by_their_bonds_alone": 0.68, "in_the_pure_crystal": 5.2}, "4 THz": {"by_the_defects": 6.4, "by_their_mass_alone": 0.87, "by_their_bonds_alone": 2.4, "in_the_pure_crystal": 9.2}, "6 THz": {"by_the_defects": 450, "by_their_mass_alone": 7.2, "by_their_bonds_alone": 19, "in_the_pure_crystal": 17}, "8 THz": {"by_the_defects": 180, "by_their_mass_alone": 56, "by_their_bonds_alone": 130, "in_the_pure_crystal": 23}, "12 THz": {"by_the_defects": 110, "by_their_mass_alone": 180, "by_their_bonds_alone": 210, "in_the_pure_crystal": 37}, "16 THz": {"by_the_defects": 120, "by_their_mass_alone": 74, "by_their_bonds_alone": 120, "in_the_pure_crystal": 69}}}, "lowest_resonance": {"frequency_THz": 6.5}, "the_guest's_neighbours": [{"to": "4 N", "distance_Å": 1.81, "stretching_constant_eV_per_Å2": 26.4}], "B's_neighbours_in_the_pure_crystal": [{"to": "4 N", "distance_Å": 1.56, "stretching_constant_eV_per_Å2": 10.0}], "principal_stiffnesses_against_moving_that_atom_alone_eV_per_Å2": {"Ti": [38.5, 38.5, 38.5], "B in the pure crystal": [33.0, 33.0, 33.0]}}}, "agreement": "At 300 K, 1e20 of these defects per cm³ lower the mean conductivity by 61% in r²SCAN, 63% in HSE06 and 62% in PBEsol. So the methods agree closely on the added resistivity, whose largest value is 1.06 times the smallest. Beside that of the B that it replaces, the guest's mean stiffness is 22% higher in r²SCAN, 16% higher in HSE06 and 17% higher in PBEsol. In every method the changes of mass and of the bonds scatter about equally. The lowest resonance is at 6.7 THz in r²SCAN, 6.7 THz in HSE06 and 6.5 THz in PBEsol.", "structure": {"host": {"cell_in_Å": {"r²SCAN": {"a": 3.613}, "HSE06": {"a": 3.597}, "PBEsol": {"a": 3.607}}, "sites_in_r²SCAN": [["B", "4a", 0.0, 0.0, 0.0], ["N", "4c", 0.25, 0.25, 0.25]], "starting_structure": "a measured one from the Crystallography Open Database"}, "the_guest's_place_in_r²SCAN_as_fractions_of_the_cell": [0.001, 0.001, 0.999], "nearby_atoms_in_r²SCAN_in_Å_from_the_guest_with_x_along_a_and_y_in_the_plane_of_a_and_b": [["Ti", 0.0, 0.0, 0.0], ["N", 1.04, 1.04, 1.05], ["N", -1.05, 1.04, -1.04], ["N", 1.04, -1.05, -1.04], ["N", -1.05, -1.05, 1.05], ["B", 1.86, 1.86, 0.01], ["B", -1.86, -1.86, 0.01], ["B", -1.86, 0.01, -1.86], ["B", -0.01, 1.86, -1.86], ["B", 1.86, 0.01, 1.86], ["B", -0.01, -1.86, 1.86], ["B", 1.86, -1.86, -0.01], ["B", 0.01, -1.86, -1.86], ["B", 1.86, -0.01, -1.86], ["B", -1.86, 1.86, -0.01], ["B", -1.86, -0.01, 1.86], ["B", 0.01, 1.86, 1.86]]}, "notes": {"on all the methods": ["These values are for this defect alone, spread at random, with no clusters or precipitates. The higher concentrations may be far more than the crystal can dissolve.", "A charged defect comes with free carriers or with other defects that balance its charge, and their own scattering is left out, as is any heat that carriers conduct. For a shallow dopant, the free carriers can scatter more than the dopant does.", "The charge's pull on the ions is included only within the supercell. In 16 tests in r²SCAN, carrying it on to 11 Å by Coulomb's law typically raised the added resistivity by about 10% (from −4 to +21%), so it's probably a little low here, unless other charges screen that pull. The rates at the lowest frequencies typically rose by half, and at most nearly threefold, while some others fell. In 56 more tests it moved the lowest resonance by over 10% in about a tenth, and at most by a factor of two.", "Spin–orbit coupling is left out.", "In r²SCAN, the added resistivity at 1e20 per cm³ changes by 1.8% without the finest mesh of wavevectors, by relaxation times, and by 1.6% if the second neighbours' own force constants come from the strain alone.", "In the small supercell, one k-point leaves a force of up to 0.26 eV/Å in r²SCAN on the structure that was relaxed with several. So the defect feels its periodic images strongly there, and the other methods' differences from r²SCAN are less sure.", "The pure crystal's own force constants and scattering rates were calculated once beforehand, in 86 core-hours, which the runs below leave out.", "VASP prints its BRMIX warning once in a charged cell's first, rough run, since that starts from neutral atoms' density. That one is harmless."]}, "run_times": ["r²SCAN relaxation in VASP (64 atoms): 177 s on 32 vCPUs (Intel Xeon).", "r²SCAN relaxation in VASP, 2 runs (64 to 216 atoms): 36 to 580 s each on 16 vCPUs (Intel Xeon).", "r²SCAN force constants in VASP, 2 runs (64 to 216 atoms): 360 to 3,179 s each on 16 vCPUs (AMD EPYC).", "the change in the force constants, and the supercell's stability, 4 runs: 1 to 2 s each on 4 vCPUs (AMD EPYC, Intel Xeon).", "the T-matrix, and the Boltzmann equation in phono3py, 3 runs: 282 to 433 s each on 16 vCPUs (AMD EPYC).", "the scattering's phase shifts, for any resonances, 3 runs: 74 to 93 s each on 16 vCPUs (AMD EPYC, Intel Xeon).", "HSE06 relaxation in VASP (64 atoms): 190 s on 16 vCPUs (AMD EPYC).", "HSE06 force constants in VASP (64 atoms): 450 s on 16 vCPUs (AMD EPYC).", "PBEsol relaxation in VASP (64 atoms): 30 s on 16 vCPUs (AMD EPYC).", "PBEsol force constants in VASP (64 atoms): 142 s on 16 vCPUs (Intel Xeon)."]}